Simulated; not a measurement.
{"formula": "Ba3CdTa2O9", "space_group": "P-3m1", "property": "point defect", "of": {"defect": "Ba vacancy", "site": ["Ba", "2d", "1/3", "2/3", 0.3369]}, "method": {"name": "HSE06 supercell at one k-point, with the atoms held where r²SCAN left them after a search in PBEsol, and corrected for its size", "program": "VASP 6.6.1, with our DFT code for the band gap and the permittivities, and pydefect 0.10.1 for the correction", "known_error": "This sort of defect wasn't checked systematically, but donors' levels deeper than 0.1 eV were 0.3 eV from measured ones on average, and anion vacancies' 0.5 eV; it binds localised holes less deeply than our study in r²SCAN, by up to 2 eV in the widest gaps."}, "notes": ["At a charge of 0 or above, the vacancy's holes can bond the anions around it in many ways. So further starting structures brought those anions together, or moved one towards the empty site. The most promising new structures, if any, were also relaxed in r²SCAN, and count where it finds them clearly lower. A still lower one isn't ruled out.", "In such a compound of Ta, HSE06's gap may be too wide as well as too narrow, and the levels' depths err with it.", "The remaining notes are on the crystal's structure and ground state.", "In a wide-gap oxide of Ti, V, Nb, Ta, Mo or W, the gap in r²SCAN is typically 0 to 15% below the measured edge of absorption, by our tests.", "With spin–orbit coupling a gap in r²SCAN is usually too narrow, so it needn't be nearer the real one than the gap without."], "caution": "Some of these results are doubtful; see the notes after them.", "values": {"host_band_gap_eV": 5.09, "stable_charges": null, "transition_levels": [{"charges": "+2/0", "above_valence_band_eV": null, "below_conduction_band_eV": null}, {"charges": "0/-2", "above_valence_band_eV": 0.89, "below_conduction_band_eV": 4.2}]}, "structure": {"cell": {"a": 5.885, "c": 7.273}, "sites": [["Ba", "1a", 0, 0, 0], ["Ba", "2d", "1/3", "2/3", 0.3369], ["Cd", "1b", 0, 0, 0.5], ["Ta", "2d", "1/3", "2/3", 0.832], ["O", "3e", 0.5, 0, 0], ["O", "6i", 0.1767, 0.8233, 0.6864]], "relaxed_in": "r²SCAN", "starting_structure": "a calculated one from the Materials Project"}, "ground_state": {"method": "r²SCAN", "program": "our DFT code", "energy_above_hull_meV_per_atom": 0, "magnetic_order": "none"}, "notes_on_the_results": {"notes": ["Charges from +2 to −2 were calculated, in a supercell of 90 atoms whose images lie 10.2 Å apart. There, at one mean-value k-point, away from Γ, VASP relaxed 30 defect structures with PBEsol, and then, with r²SCAN, the best at each charge that the defect held. A relaxation stops, often at its first step in the second functional, once it is predicted to gain under 4 meV more in the first or 8 meV in the second, and that gain is counted. One that runs out of steps may have up to 50 meV left. The size correction (after Kumagai and Oba) uses a static permittivity of 32 to 52 by axis. Of two sites it is on the one that is lowest at a charge of −2, by 0.49 eV in PBEsol. Its other charges were started only there, and on another site its levels may differ.", "VASP then ran HSE06 on four of the defect's structures and on the perfect cell, with the atoms held. Those are the states that were stable in r²SCAN or might become so, and the hybrid hasn't tested any other charge. The valence-band top is the perfect cell's highest level, moved by r²SCAN's step from its k-point to the true top, and the gap of 5.1 eV is HSE06's by our DFT code. These values leave out spin–orbit coupling, which narrows the ground state's gap by 0.14 eV.", "As the Fermi level rises through the gap, the defect's charge seems to go from +2 to 0, then −2. (+2/0) isn't settled: at a charge of +1, its electron might trap itself in so polar a crystal, and no distortion that would trap it was calculated. Whatever that state's energy, the charges +2 and 0 cross 0.84 eV above the valence-band top and 4.26 eV below the conduction-band bottom. The charge of 0 may not be stable at all, since the state at a charge of +1 may lie lower. (0/−2) lies 0.89 eV above the valence-band top and 4.20 eV below the conduction-band bottom. It takes more than one electron at once (negative U), and there the charge −1 lies 0.10 eV higher.", "Counting from the valence-band top, the study from r²SCAN's energies, in the same gap, has (+2/−1) unsettled at 0.73 eV; (−1/−2) at 1.00 eV. That study's energy at a charge of −1 isn't plain r²SCAN's, whose self-interaction tends to spread a carrier. The trapped hole's energy is taken from its orbital, as calculated in the same structure without that carrier.", "At a charge of −2, its 12 nearest O (at first 2.95 to 3.00 Å away) move about 0.1 Å outwards. At a charge of 0, its 12 nearest O (at first 2.95 to 3.00 Å away) move by up to 0.2 Å outwards and 0.6 Å inwards, and two O have formed a bond of 1.53 Å. At a charge of +2, its 12 nearest O (at first 2.95 to 3.00 Å away) move by up to 0.2 Å outwards and 0.6 Å inwards, and 4 atoms have between them formed 2 O–O bonds of 1.53 Å.", "At a charge of +2, HSE06 leaves a force of 0.8 eV/Å, net of any in the perfect cell, on an atom, so that state might gain up to some tenths of an eV by relaxing. With self-interaction taken out, the study in r²SCAN traps a hole 1.00 eV from the valence-band top, at a charge of −1. Methods can differ by half an eV or more on such a carrier, even on one structure.", "The study in r²SCAN has these doubts, which the hybrid hasn't tested. With the Fermi level at the valence-band top, Cd on Ba's site and a distant vacancy of Cd together cost 3.9 eV less, so there this vacancy may turn into such a pair."]}, "run_times": {"this_property": ["Our DFT code, r²SCAN single point (15 atoms, 4×4×4 k-mesh): 4 s on 4 vCPUs (AMD EPYC 9R45).", "Our DFT code, HSE06 single point with band energies (15 atoms, 36 k-points, bands at 3 k-points): 76 s on 16 vCPUs (Intel Xeon).", "Our DFT code, r²SCAN single point with band energies (15 atoms, 100 k-points, bands at 4 k-points): 16 s on 4 vCPUs (Intel Xeon).", "Our DFT code, r²SCAN DFPT Γ-point phonons, permittivity and Born charges with their ground state (15 atoms, 4×4×4 k-mesh, further k-points of its own for the field's response): 34 s on 16 vCPUs (AMD EPYC).", "pydefect, finite-size charge corrections, 32 runs: 1 to 5 s each on 4 vCPUs, summing to 80 s.", "Its runs, timed or not, include those on the perfect crystal, and the semilocal search for the defect's structures."]}}